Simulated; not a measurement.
{"formula": "ZrTi3Ge2", "space_group": "I4mm", "property": "magnetic moments under pressure", "method": {"name": "r²SCAN, from cells of slightly less and more volume with the shape and atoms relaxed, at 0 K", "program": "dft", "known_error": "In our tests of r²SCAN on three strongly magnetic metals, the net moment's fall with pressure was within 12% of the measured one in two of them, but three times too small in YFe₂, and in 29 crystals whose d ln m/d ln V was 1 or more, another meta-GGA found no magnetic order in half, and typically differed by a factor of two in the rest."}, "notes": ["The remaining notes are on the crystal's structure and ground state.", "r²SCAN can give a metal moments that are too large, or that the real one lacks, and can choose the wrong order."], "values": {"log_moment_slope_with_log_volume": 1.44, "hydrostatic_bulk_modulus_GPa": 128}, "structure": {"cell": {"a": 3.784, "c": 14.553}, "sites": [["Zr", "2a", 0, 0, 0], ["Ti", "2a", 0, 0, 0.3554], ["Ti", "4b", 0, 0.5, 0.1812], ["Ge", "2a", 0, 0, 0.5453], ["Ge", "2a", 0, 0, 0.8134]], "relaxed_in": "r²SCAN", "starting_structure": "a calculated one, made by putting other elements into a structure from the Materials Project or the Crystallography Open Database and relaxing it with the learned potential PET-OMat"}, "ground_state": {"method": "r²SCAN", "program": "dft", "energy_above_hull_meV_per_atom": 34, "magnetic_order": "antiferromagnetic"}, "notes_on_the_results": {"notes": ["With 2% less and more volume (steps of 0.02 in ln V), and the shape and atoms relaxed, in the same magnetic order, the pressure changes by +2.66 and −2.47 GPa, which is a bulk modulus of 128 GPa. Each 1% of volume changes a by 0.38% and c by 0.24%.", "The integral of the spin density's size, which is 0.34 μB per atom, changes by −3.02% when squeezed and by +2.74% when stretched, so d ln m/d ln V is 1.44."]}, "run_times": {"this_property": ["r²SCAN relaxation in a fixed cell, 7 runs (12 atoms, 486 k-points, spin-polarised): from 16 s (2 steps) to 41 s (4 steps) on 16 vCPUs (AMD EPYC), summing to 3.2 min."]}}